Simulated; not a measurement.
{"material": "amorphous HfO₂", "defect": "interstitial Na", "method": "These results are calculated by density functional theory, in the hybrid HSE06 unless a key names another functional. The film is modelled by 6 periodic cells, with no surface, which were chosen from 12 for a low energy and a wide gap. First the learned potential PET-MAD-S 1.6 quenched them from the melt at about 70 K/ps, with springs to keep hot anions from pairing. r²SCAN then aged each by keeping whichever of over 100 local disturbances lowered it, and r²SCAN+rVV10 relaxed it to zero stress. Plain r²SCAN then relaxed its atoms once more. Each site is a random hollow of a cell. The film only relaxes about the defect, and isn't melted or annealed with it, so an impurity that was there during growth may be bonded otherwise. The search can move the defect by a bond or more, and to another place at each charge. Our plane-wave PAW DFT code relaxed each charge at fixed volume and spin, first in r²SCAN (500 eV) from distorted starts and from the neighbouring charges' structures, and then in HSE06 (450 eV) from the best of those, at Γ. Spin–orbit coupling and zero-point motion are left out. Charged cells have Kumagai and Oba's correction, and vertical levels that of Gake et al., both in our own code, with the film's dielectric constants from perturbation theory in r²SCAN, at Γ in one to three of its cells.", "known_error": "In our tests, mostly on vacancies, H and main-group guests in oxides and nitrides, a site's thermodynamic level in HSE06 moved by 0.05 eV in VASP at the same structures (root mean square), by 0.2 in a cell four times as large, and by 0.2 with 60% more starts, which moved a mean of six sites by 0.1. Most hardly moved, and a few by 1 eV or more. Those starts moved HSE06's vertical levels by 0.4 eV, and formation energies in both HSE06 and r²SCAN by 0.2, apart from two sites in Si₃N₄. Where we compared them, HSE06's gaps of such cells lay from about 1.5 eV under measured ones (SiO₂ and AlN) to about 1 over (Nb₂O₅), so whether a level near an edge is in a real film's gap isn't settled.", "check_against_measurements": "In HSE06, eleven vertical levels in amorphous oxides were 0.9 eV from measured absorption, photoemission and detrapping energies (root mean square), which misses our bar of 0.6, though an absorption also has the attraction that these leave out. The error in a change was 1.2 eV, against 2.1 for predicting none. HSE06's thermodynamic levels in two silicate glasses failed against redox potentials in melts: under 80% of pairs were in order, and changes were worse than predicting none. A melt compensates each charge and these cells don't, and the errors follow the defect's charge, by about 1 eV for each unit.", "definitions": "A level is the Fermi level at which two relaxed charges are equal in energy, whatever barrier lies between them. A vertical level keeps the atoms of its first charge, and has no attraction between electron and hole. Each method's edges are its own highest filled and lowest empty levels of the same cell with nothing added. They can be tail states, and they and the film's own traps can lie on the miscoordinated atoms that a fast quench leaves. U is the level at which a charge gains an electron less that at which it loses one. It is given only at sites where every carrier is on or beside the defect, and the spin on the Na changes in both steps with no bond between anions made or broken, so its mean needn't be the difference of the mean levels. A carrier counts as spread if under about half of it lies in a sphere of 15 atoms' volume. So small a cell can't hold a shallow, hydrogen-like state. A state with no unpaired electron is spin-restricted. Each method has its own state of each charge, which is the lowest that it found, except that one with a spread carrier has to be 0.7 eV lower to count, and one with a carrier trapped elsewhere 0.5 eV. Charges that weren't tried can be lower, as the film itself can trap further carriers. A bond is any contact within 0.45 Å of the covalent radii's sum that no third atom bridges at over 80°. Formation energies have the Fermi level at the method's own valence edge, and exchange atoms with bcc Na. They leave out what the glass itself gained, where undoing the defect shows a gain. If the Na held all the change, its formal valence would be the charge. An atom's spin or share is that in its Voronoi cell.", "charges_tried": ["+1", "0"], "site": "1 of 6", "place_angstrom": [1.73, 0.96, 10.4], "the_host_cells_atoms_by_number_of_bonds_in_r2scan": {"Hf": {"6": 14, "7": 14, "8": 8}, "O": {"2": 1, "3": 41, "4": 29, "5": 1}}, "structure_before_relaxing_made_from_the_r2scan_host": {"lattice_angstrom": [[10.566, 0.143, -0.157], [0.142, 10.863, -0.103], [-0.16, -0.101, 11.085]], "positions_angstrom": {"Hf1": [2.83, 9.88, 4.2], "Hf2": [1.1, 7.46, 5.82], "Hf3": [1.39, 3.92, 6.67], "Hf4": [3.85, 0.9, 6.82], "Hf5": [7.63, 8.93, 0.02], "Hf6": [0.51, 0.97, 2.54], "Hf7": [5.43, 5.91, 0.82], "Hf8": [6.88, 2.79, 9.57], "Hf9": [0.2, 3.37, 9.79], "Hf10": [7.76, 5.95, 9.0], "Hf11": [4.7, 8.28, 9.58], "Hf12": [6.27, 1.46, 5.02], "Hf13": [2.4, 4.17, 1.29], "Hf14": [4.3, 10.54, 1.34], "Hf15": [9.91, 8.02, 3.05], "Hf16": [9.15, 10.54, 5.29], "Hf17": [3.37, 2.3, 9.87], "Hf18": [4.66, 7.24, 6.59], "Hf19": [7.89, 0.35, 2.36], "Hf20": [9.37, 0.56, 10.02], "Hf21": [6.86, 10.21, 8.13], "Hf22": [10.09, 8.23, 8.78], "Hf23": [8.76, 3.55, 6.16], "Hf24": [6.33, 8.5, 3.11], "Hf25": [0.06, 4.59, 3.46], "Hf26": [2.98, 2.38, 4.25], "Hf27": [1.3, 10.69, 7.79], "Hf28": [5.25, 2.62, 1.64], "Hf29": [8.43, 3.65, 1.19], "Hf30": [0.07, 6.25, 0.44], "Hf31": [7.87, 7.48, 5.91], "Hf32": [2.57, 5.91, 9.0], "Hf33": [5.49, 4.24, 6.86], "Hf34": [1.37, 9.25, 11.39], "Hf35": [6.95, 5.21, 3.91], "Hf36": [3.57, 5.76, 3.68], "O37": [3.37, 9.23, 10.92], "O38": [9.57, 8.49, 5.09], "O39": [4.22, 0.54, 4.81], "O40": [8.63, 4.25, 3.15], "O41": [2.27, 2.12, 6.36], "O42": [9.65, 5.28, 9.69], "O43": [1.65, 5.54, 2.61], "O44": [7.63, 1.1, 8.89], "O45": [7.4, 4.0, 7.93], "O46": [3.64, 5.94, 1.58], "O47": [0.39, 12.24, 8.94], "O48": [6.81, 3.52, 5.24], "O49": [5.11, 5.43, 5.17], "O50": [10.19, 3.73, 7.6], "O51": [8.99, 2.66, 10.37], "O52": [10.46, 3.65, 5.08], "O53": [4.62, 2.68, 5.79], "O54": [3.1, 7.26, 5.18], "O55": [4.35, 1.15, 11.2], "O56": [5.33, 8.9, 7.7], "O57": [0.48, 11.11, 0.58], "O58": [2.15, -0.59, 2.12], "O59": [1.9, 2.61, -0.04], "O60": [2.14, 3.74, 8.69], "O61": [1.23, 8.68, 4.12], "O62": [7.28, 10.46, 4.15], "O63": [7.04, 4.73, 10.56], "O64": [3.84, 1.41, 2.5], "O65": [6.16, 7.8, 1.01], "O66": [2.97, 0.69, 8.67], "O67": [1.38, 2.88, 2.81], "O68": [6.01, 9.84, 10.01], "O69": [10.43, 4.32, 0.96], "O70": [8.49, 10.78, 0.35], "O71": [8.93, 7.05, 7.67], "O72": [0.64, 8.7, 7.35], "O73": [0.51, 8.13, 1.46], "O74": [8.61, 9.6, 9.19], "O75": [5.5, 6.5, 3.01], "O76": [8.98, 7.48, 10.52], "O77": [10.68, 6.4, 4.44], "O78": [6.57, 1.85, 3.04], "O79": [4.28, 3.85, 0.23], "O80": [2.4, 4.37, 4.91], "O81": [1.57, 5.08, 10.73], "O82": [3.95, 5.31, 7.51], "O83": [3.97, 3.81, 2.96], "O84": [7.83, 7.12, 3.82], "O85": [8.25, 5.44, 5.61], "O86": [5.99, 8.08, 5.23], "O87": [9.84, 10.76, 3.3], "O88": [0.06, 11.17, 6.43], "O89": [6.11, -0.6, 1.78], "O90": [9.62, 6.34, 2.04], "O91": [6.39, 6.3, 7.3], "O92": [4.21, 6.37, 10.19], "O93": [3.28, 7.69, 8.19], "O94": [6.61, 7.43, 9.67], "O95": [6.91, 2.36, 0.45], "O96": [5.85, 0.65, 6.95], "O97": [9.22, 1.97, 2.02], "O98": [1.09, 7.4, 10.07], "O99": [8.2, 1.56, 5.74], "O100": [6.47, 4.42, 1.95], "O101": [8.0, 9.49, 6.66], "O102": [0.52, 9.84, 9.56], "O103": [8.29, 8.94, 2.13], "O104": [1.32, 5.94, 7.26], "O105": [1.69, 0.76, 4.18], "O106": [2.78, 10.13, 6.31], "O107": [4.37, 9.18, 3.05], "O108": [5.03, 2.86, 8.65], "Na109": [1.73, 0.96, 10.4]}}, "gap_in_hse06_ev": 5.63, "gap_in_r2scan_ev": 4.49, "levels": [{"charges": "+1/0", "above_valence_edge_in_hse06_ev": 4.71, "below_conduction_edge_in_hse06_ev": 0.93, "above_valence_edge_in_r2scan_ev": 3.86, "notes_on_hse06": ["Here a carrier lies mainly on the film's atoms beyond the defect's first neighbours at charge 0, in a trap that the film has anyway or that the defect made."]}], "states_in_hse06": [{"charge": "+1", "unpaired_electrons": 0, "lowest_of_the_charges_tried_at_fermi_levels": "below 4.71 eV", "formation_energy_in_r2scan_ev": -2.1, "correction_included_in_hse06_ev": 0.21, "bonds_of_the_added_Na": "O at 2.09, O at 2.21, O at 2.21, O at 2.35, O at 2.36, O at 2.47, O at 2.50 Å", "unpaired_electrons_tried_in_either_method": [0], "starts": {"HSE06": 1, "r²SCAN": 7}, "largest_force_ev_per_angstrom": 0.022, "relaxed_positions_of_atoms_that_moved_over_0.15_angstrom": {"Hf17": [3.52, 2.53, 9.79], "Hf34": [1.34, 9.09, 11.47], "Na109": [1.94, 0.54, 10.59]}}, {"charge": "0", "unpaired_electrons": 1, "carriers": "some trapped elsewhere in the film", "lowest_of_the_charges_tried_at_fermi_levels": "above 4.71 eV", "formation_energy_in_r2scan_ev": 1.77, "bonds_of_the_added_Na": "O at 2.08, O at 2.20, O at 2.20, O at 2.36, O at 2.38, O at 2.40, O at 2.55 Å", "atoms_with_most_spin": [{"atom": "Hf8", "spin": 0.36, "from_the_added_atom_angstrom": 5.4, "bonds": "O at 1.99, O at 2.10, O at 2.15, O at 2.17, O at 2.17, O at 2.34 Å"}, {"atom": "Hf17", "spin": 0.23, "from_the_added_atom_angstrom": 2.7, "bonds": "O at 2.05, O at 2.07, O at 2.11, O at 2.13, O at 2.15, O at 2.25 Å"}], "other_minima": [{"uncorrected_energy_over_this_in_hse06_ev": 0.31, "unpaired_electrons": 1}], "unpaired_electrons_tried_in_either_method": [1], "starts": {"HSE06": 2, "r²SCAN": 12}, "largest_force_ev_per_angstrom": 0.036, "relaxed_positions_of_atoms_that_moved_over_0.15_angstrom": {"Hf17": [3.63, 2.52, 9.79], "Hf34": [1.33, 9.11, 11.46], "O55": [4.19, 1.15, 11.23], "O59": [1.99, 2.72, -0.12], "O108": [5.02, 2.93, 8.35], "Na109": [1.94, 0.58, 10.59]}}]}